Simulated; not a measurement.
{"formula": "NiAuO2", "space_group": "R-3m", "property": "plasma frequency and Fermi velocity", "method": {"name": "r²SCAN+U (U = 2.4 eV on Ni)", "program": "The DFT code and BoltzTraP2 26.3.1", "known_error": "In our tests on 28 metals, its plasma frequencies missed the measured ones by 13% in the median and were mostly too high, most of all in the magnets Fe and FeSn, at 1.7 and 2.6 times the measured."}, "notes": ["BoltzTraP2 interpolated the bands from 512 irreducible k-points. The sums over the Fermi surface are at 300 K, without spin–orbit coupling. The plasma frequency is Drude's, unscreened. All electrons are taken to have one mean free path λ, which isn't calculated. Correlations that make electrons heavier are left out.", "These figures depend on the U, and this method can leave a real Mott insulator metallic.", "These are the figures of the magnetic order that is given, and can change much with that order.", "The remaining notes are on the crystal's structure and ground state.", "r²SCAN+U can choose the wrong magnetic order, or give one to a crystal that really has none."], "caution": "The crystal's structure or ground state is in some doubt; see the notes after the results.", "values": {"plasma_frequency_eV": 4.36, "rms_fermi_velocity_1e5_m_per_s": 3.91, "resistivity_times_mean_free_path_1e-16_ohm_m2": 11.5, "lowest_plasma_frequency_eV": 3.37, "highest_plasma_frequency_eV": 4.77, "resistivity_times_mean_free_path_along_best_axis_1e-16_ohm_m2": 10.2, "resistivity_times_mean_free_path_along_worst_axis_1e-16_ohm_m2": 15.9, "spin_polarisation_of_current_percent": 65}, "structure": {"cell": {"a": 2.98, "c": 18.051}, "sites": [["Ni", "3a", 0, 0, 0], ["Au", "3b", 0, 0, 0.5], ["O", "6c", 0, 0, 0.3892]], "relaxed_in": "r²SCAN+U (U = 2.4 eV on Ni)", "starting_structure": "a calculated one from the Materials Project"}, "ground_state": {"method": "r²SCAN+U", "program": "dft", "energy_above_hull_meV_per_atom": 0, "magnetic_order": "ferromagnetic", "kind_of_order_is_decided_in_this_method": false}, "notes_on_the_results": {"notes": ["The plasma frequency is 4.77 eV in the ab plane and 3.37 along c, with a root mean square of 4.36.", "The resistivity times λ is 10.2 × 10⁻¹⁶ Ω m² in the ab plane and 15.9 along c, with a harmonic mean of 11.5.", "The mean plasma frequency is 3.96 eV for the majority spin and 1.81 eV for the minority spin, which add in squares. In these sums the two spins have 0.37 and 0.18 states per eV and atom, with root-mean-square velocities of 4.35 and 2.82 × 10⁵ m/s. With one relaxation time, the current's spin polarisation is 65%, in favour of the majority spin.", "The remaining notes are on the crystal's structure and ground state.", "The magnetic order is undecided, since the lowest states are too close to rank with confidence.", "The crystal comes out as a metal with its U, which suits insulators: a U favours moments, and an order of charges or orbitals that would open a gap can be missed."]}, "run_times": {"this_property": ["r²SCAN+U single point with band energies, 3 runs (4 atoms, 5,324 k-points, spin-polarised): from 8 s (bands at 169 k-points) to 18 s (bands at 512 k-points) on 16 vCPUs (AMD EPYC), summing to 42 s.", "BoltzTraP2, band interpolation and Boltzmann transport, 2 runs (4 atoms, 3 bands): 11 s (169 irreducible k-points) and 11 s (512 irreducible k-points) on 4 vCPUs (AMD EPYC).", "Together these used 13 vCPU-minutes."]}}